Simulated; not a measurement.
{"formula": "Ca2MgS3", "space_group": "P-3m1", "property": "relaxed structure and formation energy", "method": {"name": "r²SCAN", "program": "dft", "known_error": "On compounds other than oxides and halides in our tests, it missed measured formation enthalpies by 0.06 eV per atom and volumes by 1.6% on average. Its competing phases and elements may have used any of our builds. Put on one zero, their energies agreed within 0.13 meV per atom in nine of ten, but about one magnetic run in fifty ended in another state."}, "notes": ["A learned potential took the relaxation's first steps, and DFT finished it. No distortion of lower symmetry was looked for, except any that an order of spins or orbitals brings, so the crystal may be unstable against one.", "The hull is built from a list of measured and predicted phases of these elements, in the same method. Most of those were relaxed by a learned potential and then loosely by DFT, which in a few left the potential's cell as it was.", "A label such as S1 counts that element's sites, in the structure's order.", "The formation energy is relative to fcc Ca, hcp Mg and orthorhombic S₈.", "Our list of phases has no other structure of this formula, so none was compared.", "The gap in r²SCAN is typically 20 to 30% too narrow, by our tests."], "structure": {"cell": {"a": 3.913, "c": 9.589}, "sites": [["Ca", "2d", "1/3", "2/3", 0.3252], ["Mg", "1a", 0, 0, 0], ["S", "1b", 0, 0, 0.5], ["S", "2d", "1/3", "2/3", 0.8507]], "relaxed_in": "r²SCAN", "before_relaxation": {"source": "a calculated one from the Open Quantum Materials Database", "space_group": "P-3m1", "cell": {"a": 3.919, "c": 9.585}, "sites": [["Ca", "2d", "1/3", "2/3", 0.3251], ["Mg", "1a", 0, 0, 0], ["S", "1b", 0, 0, 0.5], ["S", "2d", "1/3", "2/3", 0.8509]]}}, "values": {"formation_energy_eV_per_atom": -2.173, "energy_above_hull_meV_per_atom": 26, "cohesive_energy_eV_per_atom": 4.63, "band_gap_eV": 2.97, "gap_is_direct": false, "least_direct_gap_eV": 3.81, "density_g_per_cm3": 2.62, "volume_Å3_per_atom": 21.19, "magnetic_order": "none", "dimensions_of_bonding": 3, "is_polar": false, "nearest_neighbours_Å": {"Mg–S": 2.67, "Ca–S": 2.81}, "neighbours": {"Ca": "6 S (3 at 2.81 and 3 at 2.82 Å) [CaS₆ octahedron]", "Mg": "6 S at 2.67 Å [MgS₆ octahedron, angles 86 to 94°]", "S1": "6 Ca at 2.81 Å", "S2": "3 Mg at 2.67 Å and 3 Ca at 2.82 Å"}, "shortest_distances_of_other_pairs_Å": {"Ca–Mg": 3.85, "Ca–Ca": 3.91, "Mg–Mg": 3.91}, "lowest_mixture_of_other_formulas": [{"formula": "CaS", "space_group": "Fm-3m", "share_of_atoms": 0.667, "formation_energy_eV_per_atom": -2.461, "structure_is_from": "the Materials Project"}, {"formula": "MgS", "space_group": "Fm-3m", "share_of_atoms": 0.333, "formation_energy_eV_per_atom": -1.677, "structure_is_from": "the Materials Project"}], "energy_above_that_mixture_meV_per_atom": 26}, "notes_on_the_results": {"notes": ["Through its 6 S, Ca shares edges with 9 Ca and 3 Mg, and corners with 3 Ca (Ca–S–Ca 180°) and 3 Mg. Through its 6 S, Mg shares edges with 6 Ca and 6 Mg, and corners with 6 Ca.", "The relaxed crystal is itself among the listed phases, one from OQMD.", "No moments survive from a start with parallel spins.", "The band gap is indirect, from Γ to M. The least direct gap lies at M."]}, "run_times": {"relaxation_and_ground_state": ["The learned potential PET-MAD, first guess at the structure, which DFT may not use (6 atoms): 16 s on 4 vCPUs (Intel Xeon).", "r²SCAN single point, 2 runs (6 atoms): 8 s (72 k-points, spin-polarised) and 8 s (400 k-points) on 4 vCPUs (AMD EPYC).", "r²SCAN relaxation (6 atoms, 72 k-points, 4 steps): 7 s on 4 vCPUs (AMD EPYC).", "r²SCAN single point with band energies, 2 runs (6 atoms, 72 k-points): 5 s (bands at 9 k-points) and 9 s (bands at 77 k-points) on 4 vCPUs (AMD EPYC).", "Together these used 3.5 vCPU-minutes."]}}